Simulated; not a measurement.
{"formula": "NH4Al(CO3)(OH)2", "space_group": "Pnma", "property": "Raman spectrum", "method": {"name": "harmonic modes at Γ, from force constants by displacements in r²SCAN+rVV10, and Born charges and Raman tensors by perturbation theory in r²SCAN, with Placzek's formula for a powder's areas at 532 nm and 300 K, off resonance", "program": "The DFT code, with our own scripts for the modes, their symmetries and their areas", "known_error": "In our tests on 40 insulators, half of 110 measured Raman lines were met within 1.4%, and nine in ten within 7%; the line of largest area was the one that is measured strongest in 8 of 10 crystals (whose spectra we took from memory), and no efficiency was set against a measured one."}, "notes": ["Strongest means of largest area. Widths aren't calculated, and a narrow line may stand taller.", "Only a few kinds of bond are examined in naming a mode's motion, so it may also stretch others.", "The remaining notes are on the crystal's structure and ground state.", "The gap in r²SCAN+rVV10 is typically 20 to 30% too narrow, by our tests."], "caution": "Some of these results are doubtful; see the notes after them.", "values": {"lines_allowed_by_symmetry": 84, "strongest_line_cm-1": 3561, "strongest_line_percent_of_area": 18, "strongest_line_efficiency_1e-9_per_cm_per_sr": 59, "total_efficiency_1e-9_per_cm_per_sr": 330, "lines": [{"frequency_cm-1": 40, "symmetry": "B1g", "area_percent_of_strongest": null, "kinetic_energy_and_motion": "O 58%, Al 26%"}, {"frequency_cm-1": 63, "symmetry": "Ag", "area_percent_of_strongest": "<1", "kinetic_energy_and_motion": "O 61%, Al 20%"}, {"frequency_cm-1": 91, "symmetry": "B3g", "area_percent_of_strongest": "<1", "kinetic_energy_and_motion": "O 77%; shifts CO₃ groups"}, {"frequency_cm-1": 136, "symmetry": "B2g", "area_percent_of_strongest": "<1", "kinetic_energy_and_motion": "O 56%, N 18%; shifts CO₃ groups"}, {"frequency_cm-1": 142, "symmetry": "B2g", "area_percent_of_strongest": 3, "kinetic_energy_and_motion": "O 56%, Al 16%"}, {"frequency_cm-1": 153, "symmetry": "B1g", "area_percent_of_strongest": "<1", "kinetic_energy_and_motion": "O 79%, C 15%; shifts CO₃ groups"}, {"frequency_cm-1": 155, "symmetry": "B3g", "area_percent_of_strongest": "<1", "kinetic_energy_and_motion": "O 82%; turns CO₃ groups"}, {"frequency_cm-1": 165, "symmetry": "Ag", "area_percent_of_strongest": "<1", "kinetic_energy_and_motion": "O 40%, N 26%, Al 22%"}, {"frequency_cm-1": 166, "symmetry": "B3g", "area_percent_of_strongest": 22, "kinetic_energy_and_motion": "O 80%; turns CO₃ groups"}, {"frequency_cm-1": 189, "symmetry": "B1g", "area_percent_of_strongest": 1, "kinetic_energy_and_motion": "O 47%, N 41%"}, {"frequency_cm-1": 204, "symmetry": "B1g", "area_percent_of_strongest": 10, "kinetic_energy_and_motion": "O 92%; turns CO₃ groups"}, {"frequency_cm-1": 205, "symmetry": "Ag", "area_percent_of_strongest": 1, "kinetic_energy_and_motion": "N 61%, H 20%; shifts NH₄ groups"}, {"frequency_cm-1": 209, "symmetry": "B3g", "area_percent_of_strongest": 14, "kinetic_energy_and_motion": "N 53%, O 32%; shifts NH₄ groups"}, {"frequency_cm-1": 214, "symmetry": "B2g", "area_percent_of_strongest": 4, "kinetic_energy_and_motion": "N 68%, H 20%; shifts NH₄ groups"}, {"frequency_cm-1": 256, "symmetry": "Ag", "area_percent_of_strongest": 5, "kinetic_energy_and_motion": "N 41%, O 28%, Al 17%"}, {"frequency_cm-1": 280, "symmetry": "B2g", "area_percent_of_strongest": 4, "kinetic_energy_and_motion": "N 48%, O 32%; shifts NH₄ groups"}, {"frequency_cm-1": 292, "symmetry": "B1g", "area_percent_of_strongest": "<1", "kinetic_energy_and_motion": "O 63%, N 16%"}, {"frequency_cm-1": 299, "symmetry": "Ag", "area_percent_of_strongest": 10, "kinetic_energy_and_motion": "O 76%, C 18%; shifts CO₃ groups"}, {"frequency_cm-1": 313, "symmetry": "Ag", "area_percent_of_strongest": "<1", "kinetic_energy_and_motion": "O 64%, Al 18%"}, {"frequency_cm-1": 315, "symmetry": "B3g", "area_percent_of_strongest": "<1", "kinetic_energy_and_motion": "Al 65%, O 31%"}, {"frequency_cm-1": 320, "symmetry": "B2g", "area_percent_of_strongest": "<1", "kinetic_energy_and_motion": "O 98%; turns CO₃ groups"}, {"frequency_cm-1": 330, "symmetry": "B1g", "area_percent_of_strongest": "<1", "kinetic_energy_and_motion": "O 86%; shifts OH groups"}, {"frequency_cm-1": 338, "symmetry": "B3g", "area_percent_of_strongest": 4, "kinetic_energy_and_motion": "O 87%; shifts OH groups"}, {"frequency_cm-1": 349, "symmetry": "B1g", "area_percent_of_strongest": "<1", "kinetic_energy_and_motion": "O 91%; shifts OH groups"}, {"frequency_cm-1": 393, "symmetry": "Ag", "area_percent_of_strongest": 2, "kinetic_energy_and_motion": "O 79%; shifts OH groups"}, {"frequency_cm-1": 394, "symmetry": "B2g", "area_percent_of_strongest": "<1", "kinetic_energy_and_motion": "O 67%"}, {"frequency_cm-1": 412, "symmetry": "Ag", "area_percent_of_strongest": "<1", "kinetic_energy_and_motion": "Al 51%, O 45%; stretches Al–O"}, {"frequency_cm-1": 415, "symmetry": "B3g", "area_percent_of_strongest": "<1", "kinetic_energy_and_motion": "O 64%, H 33%; shifts OH groups"}, {"frequency_cm-1": 452, "symmetry": "B1g", "area_percent_of_strongest": "<1", "kinetic_energy_and_motion": "H 91%; turns NH₄ groups"}, {"frequency_cm-1": 459, "symmetry": "B2g", "area_percent_of_strongest": "<1", "kinetic_energy_and_motion": "H 72%, O 23%; turns NH₄ groups"}, {"frequency_cm-1": 470, "symmetry": "Ag", "area_percent_of_strongest": 2, "kinetic_energy_and_motion": "H 89%; turns NH₄ groups"}, {"frequency_cm-1": 471, "symmetry": "B3g", "area_percent_of_strongest": 2, "kinetic_energy_and_motion": "H 71%, O 21%; turns NH₄ groups"}, {"frequency_cm-1": 496, "symmetry": "B2g", "area_percent_of_strongest": "<1", "kinetic_energy_and_motion": "O 67%, Al 27%; shifts OH groups"}, {"frequency_cm-1": 504, "symmetry": "Ag", "area_percent_of_strongest": "<1", "kinetic_energy_and_motion": "Al 48%, O 45%; stretches Al–O"}, {"frequency_cm-1": 506, "symmetry": "B2g", "area_percent_of_strongest": "<1", "kinetic_energy_and_motion": "O 75%, H 23%; shifts OH groups"}, {"frequency_cm-1": 508, "symmetry": "B3g", "area_percent_of_strongest": 3, "kinetic_energy_and_motion": "O 58%, H 30%; shifts OH groups"}, {"frequency_cm-1": 508, "symmetry": "B1g", "area_percent_of_strongest": "<1", "kinetic_energy_and_motion": "H 89%; turns NH₄ groups"}, {"frequency_cm-1": 536, "symmetry": "B3g", "area_percent_of_strongest": 3, "kinetic_energy_and_motion": "H 67%, O 30%; turns NH₄ groups"}, {"frequency_cm-1": 567, "symmetry": "B2g", "area_percent_of_strongest": "<1", "kinetic_energy_and_motion": "Al 62%, O 25%; stretches Al–O"}, {"frequency_cm-1": 578, "symmetry": "Ag", "area_percent_of_strongest": 20, "kinetic_energy_and_motion": "O 95%; shifts OH groups"}, {"frequency_cm-1": 643, "symmetry": "B2g", "area_percent_of_strongest": "<1", "kinetic_energy_and_motion": "Al 61%, O 36%; stretches Al–O"}, {"frequency_cm-1": 645, "symmetry": "B1g", "area_percent_of_strongest": "<1", "kinetic_energy_and_motion": "Al 45%, O 39%, H 15%; stretches Al–O"}, {"frequency_cm-1": 730, "symmetry": "Ag", "area_percent_of_strongest": 5, "kinetic_energy_and_motion": "O 95%; bends CO₃ groups"}, {"frequency_cm-1": 734, "symmetry": "B2g", "area_percent_of_strongest": "<1", "kinetic_energy_and_motion": "O 92%; bends CO₃ groups"}, {"frequency_cm-1": 762, "symmetry": "B2g", "area_percent_of_strongest": 2, "kinetic_energy_and_motion": "O 91%; bends CO₃ groups"}, {"frequency_cm-1": 776, "symmetry": "Ag", "area_percent_of_strongest": "<1", "kinetic_energy_and_motion": "O 87%; bends CO₃ groups"}, {"frequency_cm-1": 783, "symmetry": "B3g", "area_percent_of_strongest": "<1", "kinetic_energy_and_motion": "H 89%; turns OH groups"}, {"frequency_cm-1": 784, "symmetry": "B1g", "area_percent_of_strongest": "<1", "kinetic_energy_and_motion": "H 82%; turns OH groups"}, {"frequency_cm-1": 844, "symmetry": "B3g", "area_percent_of_strongest": "<1", "kinetic_energy_and_motion": "C 74%, O 20%; bends CO₃ groups"}, {"frequency_cm-1": 848, "symmetry": "B1g", "area_percent_of_strongest": "<1", "kinetic_energy_and_motion": "C 69%, O 20%; bends CO₃ groups"}, {"frequency_cm-1": 852, "symmetry": "Ag", "area_percent_of_strongest": 3, "kinetic_energy_and_motion": "H 93%; turns OH groups"}, {"frequency_cm-1": 861, "symmetry": "B2g", "area_percent_of_strongest": "<1", "kinetic_energy_and_motion": "H 85%; turns OH groups"}, {"frequency_cm-1": 986, "symmetry": "B1g", "area_percent_of_strongest": "<1", "kinetic_energy_and_motion": "H 94%; turns OH groups"}, {"frequency_cm-1": 996, "symmetry": "B3g", "area_percent_of_strongest": "<1", "kinetic_energy_and_motion": "H 92%; turns OH groups"}, {"frequency_cm-1": 1004, "symmetry": "Ag", "area_percent_of_strongest": "<1", "kinetic_energy_and_motion": "H 91%; turns OH groups"}, {"frequency_cm-1": 1012, "symmetry": "B2g", "area_percent_of_strongest": "<1", "kinetic_energy_and_motion": "H 92%; turns OH groups"}, {"frequency_cm-1": 1112, "symmetry": "Ag", "area_percent_of_strongest": 37, "kinetic_energy_and_motion": "O 99%; stretches C–O symmetrically"}, {"frequency_cm-1": 1117, "symmetry": "B2g", "area_percent_of_strongest": "<1", "kinetic_energy_and_motion": "O 98%; stretches C–O symmetrically"}, {"frequency_cm-1": 1414, "symmetry": "B2g", "area_percent_of_strongest": "<1", "kinetic_energy_and_motion": "C 42%, H 36%, O 18%; stretches C–O antisymmetrically"}, {"frequency_cm-1": 1415, "symmetry": "Ag", "area_percent_of_strongest": 2, "kinetic_energy_and_motion": "H 43%, C 36%, O 15%"}, {"frequency_cm-1": 1444, "symmetry": "Ag", "area_percent_of_strongest": 2, "kinetic_energy_and_motion": "C 61%, O 23%; stretches C–O antisymmetrically"}, {"frequency_cm-1": 1445, "symmetry": "B2g", "area_percent_of_strongest": "<1", "kinetic_energy_and_motion": "C 53%, H 25%, O 20%; stretches C–O antisymmetrically"}, {"frequency_cm-1": 1482, "symmetry": "B1g", "area_percent_of_strongest": "<1", "kinetic_energy_and_motion": "H 89%; bends NH₄ groups"}, {"frequency_cm-1": 1483, "symmetry": "B3g", "area_percent_of_strongest": "<1", "kinetic_energy_and_motion": "H 89%; bends NH₄ groups"}, {"frequency_cm-1": 1506, "symmetry": "Ag", "area_percent_of_strongest": 5, "kinetic_energy_and_motion": "H 70%; bends NH₄ groups"}, {"frequency_cm-1": 1524, "symmetry": "B2g", "area_percent_of_strongest": "<1", "kinetic_energy_and_motion": "H 67%, C 17%; bends NH₄ groups"}, {"frequency_cm-1": 1554, "symmetry": "B2g", "area_percent_of_strongest": "<1", "kinetic_energy_and_motion": "H 51%, C 31%; bends NH₄ groups"}, {"frequency_cm-1": 1566, "symmetry": "Ag", "area_percent_of_strongest": "<1", "kinetic_energy_and_motion": "H 53%, C 30%; bends NH₄ groups"}, {"frequency_cm-1": 1743, "symmetry": "B1g", "area_percent_of_strongest": "<1", "kinetic_energy_and_motion": "H 100%; bends NH₄ groups"}, {"frequency_cm-1": 1744, "symmetry": "B3g", "area_percent_of_strongest": 2, "kinetic_energy_and_motion": "H 100%; bends NH₄ groups"}, {"frequency_cm-1": 1752, "symmetry": "Ag", "area_percent_of_strongest": 4, "kinetic_energy_and_motion": "H 99%; bends NH₄ groups"}, {"frequency_cm-1": 1765, "symmetry": "B2g", "area_percent_of_strongest": "<1", "kinetic_energy_and_motion": "H 98%; bends NH₄ groups"}, {"frequency_cm-1": 3125, "symmetry": "B3g", "area_percent_of_strongest": 36, "kinetic_energy_and_motion": "H 91%; stretches N–H antisymmetrically"}, {"frequency_cm-1": 3134, "symmetry": "B1g", "area_percent_of_strongest": 1, "kinetic_energy_and_motion": "H 91%; stretches N–H antisymmetrically"}, {"frequency_cm-1": 3146, "symmetry": "Ag", "area_percent_of_strongest": 70, "kinetic_energy_and_motion": "H 92%; stretches N–H antisymmetrically"}, {"frequency_cm-1": 3147, "symmetry": "B2g", "area_percent_of_strongest": 7, "kinetic_energy_and_motion": "H 96%; stretches N–H"}, {"frequency_cm-1": 3149, "symmetry": "Ag", "area_percent_of_strongest": 67, "kinetic_energy_and_motion": "H 97%; stretches N–H"}, {"frequency_cm-1": 3170, "symmetry": "B2g", "area_percent_of_strongest": 2, "kinetic_energy_and_motion": "H 93%; stretches N–H"}, {"frequency_cm-1": 3260, "symmetry": "Ag", "area_percent_of_strongest": 19, "kinetic_energy_and_motion": "H 92%; stretches N–H antisymmetrically"}, {"frequency_cm-1": 3262, "symmetry": "B2g", "area_percent_of_strongest": 23, "kinetic_energy_and_motion": "H 92%; stretches N–H antisymmetrically"}, {"frequency_cm-1": 3522, "symmetry": "B3g", "area_percent_of_strongest": 56, "kinetic_energy_and_motion": "H 94%; stretches O–H"}, {"frequency_cm-1": 3530, "symmetry": "B1g", "area_percent_of_strongest": "<1", "kinetic_energy_and_motion": "H 94%; stretches O–H"}, {"frequency_cm-1": 3561, "symmetry": "Ag", "area_percent_of_strongest": 100, "kinetic_energy_and_motion": "H 94%; stretches O–H"}, {"frequency_cm-1": 3570, "symmetry": "B2g", "area_percent_of_strongest": "<1", "kinetic_energy_and_motion": "H 94%; stretches O–H"}], "optical_modes_by_where_symmetry_allows_them": {"Raman": "25Ag + 17B1g + 25B2g + 17B3g", "infrared": "24B1u + 16B2u + 24B3u", "neither Raman nor infrared": "17Au"}, "mean_electronic_permittivity": 2.46}, "structure": {"cell": {"a": 5.7, "b": 6.488, "c": 11.863}, "sites": [["N", "4c", 0.2324, 0.25, 0.1041], ["H", "4c", 0.0561, 0.25, 0.0833], ["H", "4c", 0.334, 0.25, 0.0323], ["H", "8d", 0.2334, 0.6225, 0.6541], ["H", "8d", 0.2384, 0.5279, 0.8338], ["Al", "4c", 0.484, 0.25, 0.7504], ["C", "4c", 0.2375, 0.25, 0.5387], ["O", "4c", 0.0373, 0.25, 0.5911], ["O", "4c", 0.2424, 0.25, 0.4317], ["O", "4c", 0.4313, 0.25, 0.5945], ["O", "8d", 0.2337, 0.058, 0.7664]], "relaxed_in": "r²SCAN+rVV10", "starting_structure": "a calculated one from the Materials Cloud three-dimensional crystals database, as copied in the data set Massive Atomic Diversity"}, "ground_state": {"method": "r²SCAN+rVV10", "program": "dft", "energy_above_hull_meV_per_atom": 0, "magnetic_order": "none"}, "notes_on_the_results": {"notes": ["Its lines under 50 cm⁻¹ aren't counted among the strongest, in the shares or in the efficiencies. They lie close to the laser's own line, and their areas go nearly as the inverse square of an unsure frequency. As calculated, and in percent of the strongest line above 50 cm⁻¹, the area is under 1 at 40 cm⁻¹.", "The line at 3146 cm⁻¹ is 70% as strong as the strongest, so the calculation's error could make them change places.", "In the vibration at 3561 cm⁻¹, with the largest move of an atom taken as 0.1 Å, the first-order changes of length include +0.11 Å for O–H (0.97 Å long).", "For the three strongest lines above 50 cm⁻¹, the sites with at least 15% of the kinetic energy are: H4 (93%) in the Ag line at 3561 cm⁻¹; H3 (64%) and H1 (27%) in the Ag line at 3146 cm⁻¹; H1 (66%) and H3 (30%) in the Ag line at 3149 cm⁻¹. An element's sites are numbered in the structure's order.", "A separate calculation of its harmonic spectrum, by frozen waves, found no imaginary mode at its own wavevectors."]}, "run_times": {"this_property": ["r²SCAN+rVV10 finite-difference Γ-point phonons with their ground state (56 atoms, 24 k-points): 2.9 min on 16 vCPUs (AMD EPYC).", "r²SCAN DFPT permittivity and Born charges with their ground state (56 atoms, 24 k-points, further k-points of its own for the field's response): 18 s on 16 vCPUs (AMD EPYC).", "r²SCAN DFPT Raman tensors and χ⁽²⁾ with their ground state (56 atoms, 18 k-points, 32-point k-mesh for the density and further k-points of its own for the field's response): 92 s on 16 vCPUs (Intel Xeon).", "Together these used 75 vCPU-minutes."]}}